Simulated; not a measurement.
{"formula": "BiF5", "space_group": "C2/c", "property": "band gap under pressure", "method": {"name": "r²SCAN+rVV10, from cells of slightly less and more volume with the shape and atoms relaxed, at 0 K", "program": "dft", "known_error": "In our tests of r²SCAN on nine mostly stiff crystals without moments, the gap's dE/d ln V was on average 1.0 eV from the measured one and its dE/dP 7 meV per GPa, though a soft crystal's error per GPa can be many times that."}, "notes": ["Its molecules, chains or layers are only weakly bound to one another, so the modulus, and any slope per GPa, is rough.", "The slopes leave out spin–orbit coupling, which can change them.", "The remaining notes are on the crystal's structure and ground state.", "The gap of a halide in r²SCAN+rVV10 is typically 25 to 35% too narrow, by our tests."], "caution": "Some of these results are doubtful; see the notes after them.", "values": {"gap_slope_with_pressure_meV_per_GPa": -47.9, "gap_slope_with_log_volume_eV": 0.96, "least_direct_gap_slope_with_log_volume_eV": 1.3, "hydrostatic_bulk_modulus_GPa": 20.1}, "structure": {"cell": {"a": 9.681, "b": 4.891, "c": 7.96, "beta": 115.15}, "sites": [["Bi", "4a", 0, 0, 0], ["F", "4e", 0, 0.1624, 0.25], ["F", "8f", 0.0952, 0.3296, 0.9542], ["F", "8f", 0.2025, 0.1582, 0.6457]], "relaxed_in": "r²SCAN+rVV10", "starting_structure": "a calculated one from the Materials Project"}, "ground_state": {"method": "r²SCAN+rVV10", "program": "dft", "energy_above_hull_meV_per_atom": 7, "band_gap_eV": 2.79, "band_gap_with_spin_orbit_eV": 2.83, "magnetic_order": "none"}, "notes_on_the_results": {"notes": ["With 2% less and more volume (steps of 0.02 in ln V), and the shape and atoms relaxed, the pressure changes by +0.44 and −0.36 GPa, which is a bulk modulus of 20.1 GPa. Each 1% of volume changes a by 0.34%, b by 0.48% and c by 0.12%, and the angles too.", "The r²SCAN+rVV10 gap changes by −22 meV when squeezed and by +17 meV when stretched, so dE/d ln V is 0.96 eV and dE/dP is −47.9 meV per GPa.", "The least direct gap changes by −27 meV when squeezed and by +25 meV when stretched, so its dE/d ln V is 1.30 eV and its dE/dP is −64.7 meV per GPa.", "A slope of under 1 eV in the volume is within the method's error, so even its sign is unsure.", "The remaining notes are on the crystal's structure and ground state.", "The crystal's relaxation moved far from the starting structure.", "The crystal lies 7 meV per atom above another structure of this formula, a measured one (COD 1537392) in space group I4/m."]}, "run_times": {"this_property": ["r²SCAN+rVV10 relaxation in a fixed cell, 9 runs (12 atoms, 240 k-points): from 8 s (1 step) to 17 s (4 steps) on 16 vCPUs (AMD EPYC), summing to 1.7 min.", "r²SCAN+rVV10 single point with band energies, 2 runs (12 atoms, 60 k-points): 5 s (bands at 64 k-points) and 6 s (bands at 54 k-points) on 16 vCPUs (AMD EPYC).", "r²SCAN+rVV10 single point with band energies (12 atoms, 60 k-points, bands at 54 k-points): 16 s on 4 vCPUs (AMD EPYC).", "Together these used 31 vCPU-minutes."]}}